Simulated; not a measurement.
{"material": "TiAl₃ on AlN(10-10)", "family": "contacts to nitride semiconductors", "design": {"semiconductor": "AlN", "face": "(10-10)", "contact": "TiAl3"}, "name": "TiAl₃ on AlN(10-10)", "semiconductor": "AlN", "semiconductor_face": "(10-10)", "contact": "TiAl3", "contact_structure": "D0₂₂", "contact_space_group": "I4/mmm", "spin": "none, so any magnetic order is left out", "terminating_element": null, "segregated_element": null, "method": "Periodic cells of alternating semiconductor and contact, each with two interfaces and its own orientation of the contact, which takes the strain. The learned potential PET-MAD chose each cell's endings and arrangement. Our DFT code then relaxed all but the semiconductor's middle in r²SCAN (PAW, 480 eV). A barrier joins r²SCAN's Fermi level to the bulk's HSE06 band edges through the electrostatic potential in that middle, with spin–orbit coupling in the valence edge. It and the interface energy are means of the cell's two interfaces. The interface energy is against the bulk semiconductor and the strained contact, whose strain energy is the learned potential's, at the chemical potentials given, which are in the middle of any range that is left free, and against the pure element for any added atoms. That with no reservoir has each cell at the potentials that favour it least, of those that the two crystals allow. A relaxation has settled once its forces are under 0.12 eV/Å and the next step promises under 0.03 eV, or once they are under 0.35 eV/Å and two steps have gained under 0.03 eV.", "check_against_measurements": {"summary": "This method failed its comparison with measurements on such contacts. Against published electron barriers of 13 contacts on GaN and AlN, it was 1.16 eV off (root mean square), though studies of n-type and p-type layers differ by more than that among themselves. Within one study, the difference between two contacts was 1.00 eV off, which is worse than the 0.42 eV of predicting none. AlGaN₂, BN, most compounds and interface energies are unchecked. That comparison came before the search was made to favour stoichiometric faces, and a rerun of most of its cases was still worse than predicting none. The calculated gaps of GaN and AlN are 3.15 and 5.61 eV, against a measured 3.43 (Liu et al., MRS Proceedings) and 6.02 (Physical Review B 82, 075208, 2010). So these values are this method's, and aren't known to be a real contact's.", "properties": {}}, "notes": ["with one cell, the barrier is that of the arrangement found, and another search could give a different one", "every interface is clean and at 0 K; the search lets the outer 3 to 4 Å of each crystal mix, which for a reactive metal can take up most or all of the contact, as that may be only 11 Å thick", "the search is short and can miss the lowest arrangement, and the barriers have no image lowering or band bending", "the k-mesh is shifted to leave out the zone's centre, so states at a band's very edge aren't sampled; a negative barrier means that the Fermi level lies in the band, and its size is rough", "VASP supplied the band edges' small steps from the k-mesh to the true extrema, and the spin–orbit shift", "in choosing the cells, any more or less N than a stoichiometric face has was priced at whichever end of the semiconductor's range of chemical potentials favours it least"], "electron_barrier_eV": 2.55, "hole_barrier_eV": 3.06, "hse06_band_gap_eV": 5.61, "interface_energy_J_per_m2": 2.16, "interface_energy_with_no_reservoir_J_per_m2": 2.31, "values_are": "means over the cells", "cells_without_a_result": 0, "barrier_standard_error_eV": 0.27, "barrier_standard_error_is": "from the 0.27 eV by which such a contact's cells usually scatter", "chemical_potentials_against_the_elements_eV": {"Al": -0.29, "N": -2.97, "Ti": -0.87}, "cells": [{"contact_face": "(110)", "contact_strains_percent": [4.4, -4.1], "area_angstrom2": 46.3, "formula": "Al81N54Ti8", "electron_barrier_eV": 2.55, "hole_barrier_eV": 3.06, "interface_energy_J_per_m2": 2.16, "rough_electron_barriers_at_the_semiconductors_upper_and_lower_faces_from_the_field_in_its_middle_eV": [2.42, 2.67], "k_mesh": [6, 4, 1], "largest_force_eV_per_angstrom": 0.118, "relaxation_settled": true, "thickest_mixed_layer_angstrom": 0.0, "contact_atoms": 35, "contact_atoms_over_3.6_angstrom_from_the_semiconductors": 22, "structure_from_the_learned_potential": {"lattice_angstrom": [[0.0, 4.974, 0.0], [-9.318, 0.0, 0.0], [0.482, 1.495, 36.77]], "species": ["Al", "Al", "Al", "Al", "Ti", "Al", "Al", "Ti", "Al", "Al", "N", "Al", "Al", "Al", "N", "N", "N", "N", "Al", "Al", "N", "Al", "N", "N", "Al", "Al", "Al", "N", "N", "N", "N", "Al", "Al", "Al", "Al", "N", "Al", "N", "Al", "N", "Al", "N", "Al", "N", "Al", "N", "Al", "N", "Al", "N", "Al", "N", "Al", "N", "Al", "N", "Al", "N", "Al", "N", "Al", "N", "Al", "N", "Al", "N", "Al", "N", "Al", "N", "Al", "N", "Al", "N", "Al", "N", "Al", "N", "Al", "N", "Al", "N", "Al", "N", "Al", "N", "Al", "N", "Al", "N", "Al", "N", "Al", "N", "Al", "Al", "Al", "N", "N", "N", "N", "Al", "Al", "N", "N", "Al", "Al", "N", "Al", "N", "Al", "N", "N", "Al", "N", "N", "Al", "Al", "Al", "Al", "Al", "Al", "Al", "Ti", "Al", "Al", "Ti", "Al", "Al", "Al", "Al", "Al", "Al", "Ti", "Ti", "Al", "Al", "Al", "Al", "Al", "Al", "Ti", "Ti"], "cartesian_positions_angstrom": [[-2.363, 4.146, -15.297], [-0.021, 0.536, -15.18], [-7.082, 1.894, -15.169], [-4.709, 2.986, -15.27], [-4.638, 0.484, -13.957], [-7.298, 4.805, -13.677], [-1.895, 0.807, -13.449], [-0.066, 3.027, -13.457], [-3.238, 2.974, -13.006], [-5.992, 2.597, -12.891], [-9.323, 3.069, -11.356], [-9.318, 4.969, -11.27], [-6.165, 4.962, -11.191], [-3.155, 5.007, -11.155], [-3.128, 3.135, -11.116], [-6.191, 3.073, -11.098], [-7.775, 0.593, -10.372], [-1.539, 0.613, -10.353], [-1.539, 2.509, -10.358], [-7.793, 2.488, -10.349], [-4.667, 0.619, -10.252], [-4.648, 2.496, -10.226], [-1.541, 3.082, -8.559], [-7.781, 3.077, -8.56], [-7.772, 4.974, -8.525], [-1.547, 4.978, -8.516], [-4.66, 4.973, -8.454], [-4.657, 3.088, -8.47], [-9.317, 0.597, -7.641], [-6.231, 0.598, -7.626], [-3.091, 0.6, -7.624], [-0.002, 2.495, -7.627], [-6.229, 2.496, -7.612], [-3.088, 2.498, -7.609], [-6.217, 0.012, -5.816], [-6.218, 3.089, -5.834], [-3.101, 0.013, -5.814], [-3.1, 3.09, -5.831], [0.001, 0.013, -5.824], [-0.0, 3.087, -5.844], [-7.765, 2.501, -4.931], [-7.765, 0.602, -4.931], [-4.659, 2.501, -4.931], [-4.659, 0.602, -4.931], [-1.553, 2.501, -4.931], [-1.553, 0.602, -4.931], [-4.659, 0.014, -3.138], [-4.659, 3.089, -3.138], [-1.553, 0.014, -3.138], [-1.553, 3.089, -3.138], [-7.765, 0.014, -3.138], [-7.765, 3.089, -3.138], [-6.212, 2.501, -2.242], [-6.212, 0.602, -2.242], [-3.106, 2.501, -2.242], [-3.106, 0.602, -2.242], [0.0, 2.501, -2.242], [0.0, 0.602, -2.242], [-3.106, 0.014, -0.448], [-3.106, 3.089, -0.448], [0.0, 0.014, -0.448], [0.0, 3.089, -0.448], [-6.212, 0.014, -0.448], [-6.212, 3.089, -0.448], [-4.659, 2.501, 0.448], [-4.659, 0.602, 0.448], [-1.553, 2.501, 0.448], [-1.553, 0.602, 0.448], [-7.765, 2.501, 0.448], [-7.765, 0.602, 0.448], [-1.553, 0.014, 2.242], [-1.553, 3.089, 2.242], [-7.765, 0.014, 2.242], [-7.765, 3.089, 2.242], [-4.659, 0.014, 2.242], [-4.659, 3.089, 2.242], [-3.106, 2.501, 3.138], [-3.106, 0.602, 3.138], [0.0, 2.501, 3.138], [0.0, 0.602, 3.138], [-6.212, 2.501, 3.138], [-6.212, 0.602, 3.138], [0.0, 0.014, 4.931], [0.0, 3.089, 4.931], [-6.212, 0.014, 4.931], [-6.212, 3.089, 4.931], [-3.106, 0.014, 4.931], [-3.106, 3.089, 4.931], [-1.557, 2.502, 5.824], [-1.556, 0.602, 5.842], [-7.767, 2.5, 5.814], [-7.767, 0.602, 5.835], [-4.653, 2.499, 5.816], [-4.654, 0.602, 5.832], [-4.638, 4.981, 7.606], [-7.771, 4.984, 7.612], [-1.563, 4.988, 7.622], [-7.77, 3.085, 7.627], [-4.638, 3.085, 7.627], [-1.567, 3.089, 7.64], [-6.193, 0.594, 8.49], [-6.199, 2.483, 8.464], [-0.013, 2.497, 8.496], [-0.014, 0.603, 8.528], [-3.107, 0.595, 8.566], [-3.105, 2.494, 8.544], [-6.16, 4.961, 10.242], [-6.185, 3.076, 10.264], [-0.037, 4.997, 10.307], [-0.024, 3.11, 10.318], [-3.1, 4.988, 10.356], [-3.106, 3.091, 10.403], [-7.738, 0.601, 11.053], [-7.754, 2.502, 11.11], [-4.662, 0.572, 11.266], [-1.564, 0.631, 11.257], [-4.687, 2.47, 11.263], [-1.531, 2.516, 11.272], [-7.512, 0.216, 12.82], [-4.582, 4.818, 13.08], [-1.768, 0.575, 13.205], [-6.366, 3.009, 13.663], [-8.95, 2.286, 13.677], [-1.866, 3.251, 14.761], [-4.095, 1.876, 14.674], [-8.972, 4.638, 14.923], [-6.513, 0.747, 15.068], [-1.878, 0.781, 16.11], [-6.524, 3.27, 16.282], [-4.177, 4.444, 16.066], [-8.858, 2.057, 16.304], [-6.516, 0.793, 17.683], [-1.853, 3.258, 17.527], [-4.178, 2.0, 17.457], [-8.843, 4.523, 17.628], [-4.178, 4.483, 18.772], [-8.863, 2.032, 18.947], [-6.532, 3.286, 18.982], [-1.859, 0.765, 18.844], [-8.878, 4.52, 20.364], [-4.193, 2.0, 20.15], [-6.547, 0.827, 20.356], [-1.864, 3.208, 20.329]]}, "structure_relaxed_in_r2scan": {"lattice_angstrom": [[0.0, 4.974, 0.0], [-9.318, 0.0, 0.0], [0.471, 1.488, 36.753]], "species": ["Al", "Al", "Al", "Al", "Ti", "Al", "Al", "Ti", "Al", "Al", "N", "Al", "Al", "Al", "N", "N", "N", "N", "Al", "Al", "N", "Al", "N", "N", "Al", "Al", "Al", "N", "N", "N", "N", "Al", "Al", "Al", "Al", "N", "Al", "N", "Al", "N", "Al", "N", "Al", "N", "Al", "N", "Al", "N", "Al", "N", "Al", "N", "Al", "N", "Al", "N", "Al", "N", "Al", "N", "Al", "N", "Al", "N", "Al", "N", "Al", "N", "Al", "N", "Al", "N", "Al", "N", "Al", "N", "Al", "N", "Al", "N", "Al", "N", "Al", "N", "Al", "N", "Al", "N", "Al", "N", "Al", "N", "Al", "N", "Al", "Al", "Al", "N", "N", "N", "N", "Al", "Al", "N", "N", "Al", "Al", "N", "Al", "N", "Al", "N", "N", "Al", "N", "N", "Al", "Al", "Al", "Al", "Al", "Al", "Al", "Ti", "Al", "Al", "Ti", "Al", "Al", "Al", "Al", "Al", "Al", "Ti", "Ti", "Al", "Al", "Al", "Al", "Al", "Al", "Ti", "Ti"], "cartesian_positions_angstrom": [[-2.366, 4.128, -15.317], [-0.023, 0.507, -15.159], [-7.074, 1.868, -15.186], [-4.707, 2.955, -15.304], [-4.651, 0.463, -13.986], [-7.306, 4.854, -13.647], [-1.938, 0.807, -13.484], [-0.043, 3.014, -13.422], [-3.252, 3.017, -13.009], [-6.028, 2.635, -12.909], [-9.325, 3.09, -11.326], [-9.313, 4.988, -11.297], [-6.153, 4.982, -11.218], [-3.154, 5.032, -11.176], [-3.128, 3.15, -11.118], [-6.19, 3.086, -11.094], [-7.77, 0.605, -10.361], [-1.536, 0.622, -10.337], [-1.54, 2.518, -10.372], [-7.791, 2.5, -10.36], [-4.663, 0.626, -10.234], [-4.647, 2.504, -10.241], [-1.542, 3.091, -8.546], [-7.779, 3.086, -8.545], [-7.771, 4.986, -8.549], [-1.544, 4.989, -8.537], [-4.659, 4.984, -8.472], [-4.656, 3.095, -8.461], [-9.315, 0.603, -7.632], [-6.231, 0.602, -7.618], [-3.089, 0.604, -7.614], [-0.002, 2.502, -7.636], [-6.229, 2.501, -7.624], [-3.087, 2.504, -7.619], [-6.218, 0.013, -5.829], [-6.217, 3.089, -5.824], [-3.101, 0.014, -5.826], [-3.1, 3.09, -5.821], [0.001, 0.015, -5.838], [-0.0, 3.087, -5.833], [-7.765, 2.501, -4.931], [-7.765, 0.602, -4.931], [-4.659, 2.501, -4.931], [-4.659, 0.602, -4.931], [-1.553, 2.501, -4.931], [-1.553, 0.602, -4.931], [-4.659, 0.014, -3.138], [-4.659, 3.089, -3.138], [-1.553, 0.014, -3.138], [-1.553, 3.089, -3.138], [-7.765, 0.014, -3.138], [-7.765, 3.089, -3.138], [-6.212, 2.501, -2.242], [-6.212, 0.602, -2.242], [-3.106, 2.501, -2.242], [-3.106, 0.602, -2.242], [0.0, 2.501, -2.242], [0.0, 0.602, -2.242], [-3.106, 0.014, -0.448], [-3.106, 3.089, -0.448], [0.0, 0.014, -0.448], [0.0, 3.089, -0.448], [-6.212, 0.014, -0.448], [-6.212, 3.089, -0.448], [-4.659, 2.501, 0.448], [-4.659, 0.602, 0.448], [-1.553, 2.501, 0.448], [-1.553, 0.602, 0.448], [-7.765, 2.501, 0.448], [-7.765, 0.602, 0.448], [-1.553, 0.014, 2.242], [-1.553, 3.089, 2.242], [-7.765, 0.014, 2.242], [-7.765, 3.089, 2.242], [-4.659, 0.014, 2.242], [-4.659, 3.089, 2.242], [-3.106, 2.501, 3.138], [-3.106, 0.602, 3.138], [0.0, 2.501, 3.138], [0.0, 0.602, 3.138], [-6.212, 2.501, 3.138], [-6.212, 0.602, 3.138], [0.0, 0.014, 4.931], [0.0, 3.089, 4.931], [-6.212, 0.014, 4.931], [-6.212, 3.089, 4.931], [-3.106, 0.014, 4.931], [-3.106, 3.089, 4.931], [-1.556, 2.504, 5.839], [-1.555, 0.604, 5.832], [-7.768, 2.502, 5.829], [-7.767, 0.603, 5.827], [-4.652, 2.501, 5.828], [-4.654, 0.604, 5.822], [-4.639, 4.99, 7.614], [-7.773, 4.993, 7.625], [-1.561, 4.997, 7.632], [-7.775, 3.092, 7.623], [-4.637, 3.093, 7.618], [-1.563, 3.097, 7.636], [-6.196, 0.607, 8.478], [-6.2, 2.499, 8.48], [-0.014, 2.512, 8.533], [-0.013, 0.615, 8.522], [-3.106, 0.606, 8.549], [-3.102, 2.508, 8.566], [-6.163, 4.986, 10.254], [-6.185, 3.096, 10.252], [-0.043, 5.015, 10.325], [-0.02, 3.124, 10.333], [-3.094, 5.007, 10.364], [-3.104, 3.108, 10.383], [-7.744, 0.629, 11.06], [-7.742, 2.535, 11.157], [-4.659, 0.61, 11.238], [-1.563, 0.657, 11.249], [-4.681, 2.512, 11.28], [-1.541, 2.552, 11.335], [-7.506, 0.161, 12.815], [-4.605, 4.824, 13.044], [-1.766, 0.534, 13.202], [-6.339, 2.973, 13.635], [-8.901, 2.269, 13.722], [-1.838, 3.208, 14.705], [-4.072, 1.85, 14.624], [-8.959, 4.612, 14.936], [-6.505, 0.734, 15.064], [-1.873, 0.743, 16.05], [-6.556, 3.256, 16.258], [-4.172, 4.396, 15.97], [-8.87, 2.03, 16.337], [-6.541, 0.775, 17.661], [-1.866, 3.23, 17.487], [-4.187, 1.952, 17.401], [-8.852, 4.492, 17.646], [-4.187, 4.438, 18.72], [-8.87, 1.996, 18.965], [-6.534, 3.254, 18.953], [-1.88, 0.738, 18.796], [-8.89, 4.49, 20.387], [-4.203, 1.959, 20.116], [-6.554, 0.802, 20.346], [-1.885, 3.168, 20.299]]}}], "notes_on_the_results": {"notes": ["the search could add or remove atoms at the chemical potentials given, as if from a reservoir, and the interface energy includes what that gained; had the two crystals been their only source, with pure elements left over, the same cells would give 2.31 J/m², or less if those elements reacted in turn"]}, "run_times": ["structure search with the learned potential PET-MAD (143 atoms): 623 s on 16 vCPUs (AMD EPYC).", "r²SCAN relaxation in our DFT code (143 atoms): 242 s on 16 vCPUs (Intel Xeon).", "r²SCAN single point in our DFT code (143 atoms): 472 s on 16 vCPUs (Intel Xeon)."]}